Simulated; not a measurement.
{"formula": "BiScWO6", "space_group": "P-31c", "property": "surface energy and band edges", "of": {"face": "(0 0 0 1)", "termination": "half a plane of Bi, with 3 O at 1.37 Å beneath it as cut"}, "method": {"name": "r²SCAN on a slab, with HSE06 for the band edges that are marked so", "program": "dft", "known_error": "In our tests on ten faces, ionisation energies were on average 0.4 eV off in HSE06 and 0.8 in r²SCAN, and up to 1.1 and 1.7 too low (MgO), and seven faces' affinities 0.3 and 0.4 eV off on average, and up to 0.9 and 1.2; the surface energy is untested."}, "notes": ["The cut leaves half of one plane on each side, and a face that ends in a whole plane can have very different values.", "The cut breaks 12.3 Bi–O (2.38 Å) bonds per nm², for the two new faces together.", "The slab is bare and stoichiometric. A learned potential (PET-OMat) chose its cut and starting positions, from which r²SCAN relaxed it, with its middle held. A reconstruction may have been missed.", "The remaining notes are on the crystal's structure and ground state.", "The gap in r²SCAN is typically 20 to 30% too narrow, by our tests.", "With spin–orbit coupling a gap in r²SCAN is usually too narrow, so it needn't be nearer the real one than the gap without."], "caution": "Some of these results are doubtful; see the notes after them.", "structure": {"cell": {"a": 5.317, "c": 9.769}, "sites": [["Bi", "2b", 0, 0, 0], ["Sc", "2c", "1/3", "2/3", 0.25], ["W", "2d", "2/3", "1/3", 0.25], ["O", "12i", 0.0239, 0.377, 0.6402]], "relaxed_in": "r²SCAN", "starting_structure": "a calculated one from the Alexandria database", "slab": {"atoms": 108, "thickness_A": 29.3, "surface_cell": {"a": 5.32, "b": 9.21, "gamma": 90.0}}}, "values": {"surface_energy_J_per_m2": 0.4, "ionisation_energy_eV": 5.03, "electron_affinity_eV": 3.21, "ionisation_energy_hse06_eV": 5.44, "electron_affinity_hse06_eV": 2.94, "gap_at_face_eV": 1.82, "tensile_surface_stress_averaged_over_directions_N_per_m": -1.0, "outer_atoms_move_out_from_slab_middle_A": {"Bi": -0.36}}, "ground_state": {"method": "r²SCAN", "program": "dft", "energy_above_hull_meV_per_atom": 41, "magnetic_order": "none"}, "notes_on_the_results": {"notes": ["The surface stress isn't converged with thickness: a thinner slab gives -1.4 N/m.", "The values leave out spin–orbit coupling, which takes the crystal's gap from 1.82 to 1.57 eV, and can move both band edges."]}, "run_times": {"this_property": ["The learned potential PET-OMat, first guess at the structure, which DFT may not use (18 atoms): 9 s on 4 vCPUs (AMD EPYC).", "The learned potential PET-OMat, screening and relaxations of candidate slabs, 3 runs (at most 128 atoms): from 2.5 min (1 face) to 12 min (14 faces) on 16 vCPUs (AMD EPYC), summing to 17 min.", "r²SCAN relaxation in a fixed cell, 5 runs (8 k-points, cell with vacuum): from 38 s (54 atoms, 8 steps) to 73 s (108 atoms, 8 steps) on 16 vCPUs (AMD EPYC), summing to 4.5 min.", "r²SCAN single point, 8 runs: from 8 s (36 atoms, 36 k-points) to 50 s (108 atoms, 12 k-points, cell with vacuum) on 16 vCPUs (AMD EPYC), summing to 3.3 min.", "r²SCAN single point, 2 runs (18 atoms): 10 s (64 k-points) and 13 s (72 k-points) on 4 vCPUs (AMD EPYC).", "r²SCAN single point with band energies, 2 runs (12 k-points, bands at 22 k-points, cell with vacuum): 64 s (90 atoms) and 96 s (108 atoms) on 16 vCPUs (AMD EPYC).", "r²SCAN single point with band energies, 2 runs (18 atoms, 48 k-points, bands at 1 k-point): 6 s each on 4 vCPUs (AMD EPYC).", "HSE06 single point (18 atoms, 48 k-points): 18 s on 16 vCPUs (AMD EPYC).", "HSE06 single point, 2 runs (6 k-points, cell with vacuum): 89 s (54 atoms) and 2.4 min (72 atoms) on 16 vCPUs (AMD EPYC).", "Together these used 8.4 vCPU-hours.", "These runs were for 3 cuts of its faces together."]}}